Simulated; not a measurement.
{"formula": "Ba3Fe2PtO9", "space_group": "P-3m1", "property": "electric field gradients and quadrupole couplings", "method": {"name": "r²SCAN+U (U = 2.5 eV on Fe)", "program": "dft", "known_error": "In our tests on 74 crystals, none a known magnet or with a U, 83 quadrupole couplings lay typically 10% from the measured ones, but small ones can be far off, and in four salts with nearly degenerate d orbitals Fe's Mössbauer splittings were mostly 1.6 to 3 times too large."}, "notes": ["The gradients are for atoms at rest. Vzz is the tensor's principal value of largest size. A coupling is the size of eQVzz/h, for the isotope's tabulated quadrupole moment Q (Stone, IAEA, INDC(NDS)-0833, 2021). A site's number counts its element's sites in the structure's order.", "Spin–orbit coupling is left out, which can move the gradients at and beside Pt. In our tests it moved some heavy elements' by next to nothing, and Bi's in Bi₂Se₃ by over half.", "The gradients are those of the magnetic state, whose order, uneven filling of the orbitals or slight distortion can give a site a gradient or an asymmetry that the structure's symmetry forbids. Where it makes a site's atoms differ, the largest is given. An NQR line leaves out the hyperfine field of that order, which would split it.", "The remaining notes are on the crystal's structure and ground state.", "A non-collinear magnetic order, of which none was calculated, may be lower.", "The magnetic orders were compared without spin–orbit coupling, which is strong on Pt, and can change which is lowest.", "r²SCAN+U can choose the wrong magnetic order, or give one to a crystal that really has none."], "caution": "Some of these results are doubtful; see the notes after them.", "structure": {"cell": {"a": 5.698, "c": 7.019}, "sites": [["Ba", "1a", 0, 0, 0], ["Ba", "2d", "1/3", "2/3", 0.3336], ["Fe", "2d", "1/3", "2/3", 0.8547], ["Pt", "1b", 0, 0, 0.5], ["O", "3e", 0.5, 0, 0], ["O", "6i", 0.1632, 0.8368, 0.6623]], "relaxed_in": "r²SCAN+U (U = 2.5 eV on Fe)", "starting_structure": "a calculated one from the Alexandria database"}, "values": {"sites": {"Ba1": {"Vzz_1e21_V_per_m2": 4.98, "asymmetry": 0.0, "isotope": "137Ba", "quadrupole_coupling_size_MHz": 28.4, "highest_NQR_line_MHz": 14.2}, "Ba2": {"Vzz_1e21_V_per_m2": -2.05, "asymmetry": 0.0, "isotope": "137Ba", "quadrupole_coupling_size_MHz": 11.7, "highest_NQR_line_MHz": 5.86}, "Fe": {"Vzz_1e21_V_per_m2": 2.04, "asymmetry": 0.0}, "Pt": {"Vzz_1e21_V_per_m2": null}, "O1": {"Vzz_1e21_V_per_m2": 6.76, "asymmetry": 0.03, "Vzz_axis": "towards a neighbouring Fe", "isotope": "17O", "quadrupole_coupling_size_MHz": 4.18, "highest_NQR_line_MHz": 1.25}, "O2": {"Vzz_1e21_V_per_m2": 12.6, "asymmetry": 0.0, "Vzz_axis": "along its bonds to Fe and Pt", "isotope": "17O", "quadrupole_coupling_size_MHz": 7.78, "highest_NQR_line_MHz": 2.33}}}, "ground_state": {"method": "r²SCAN+U", "program": "dft", "energy_above_hull_meV_per_atom": 21, "magnetic_order": "antiferromagnetic"}, "notes_on_the_results": {"notes": ["In 10²¹ V/m², Vzz comes out as +0.48 (asymmetry 0.00) at Pt. That isn't given as a value, since it's what is left of large parts that cancel, on which our codes have disagreed.", "By Löwdin's projections, O1's p orbital along the axis of Vzz holds 1.61 electrons, and the two across it 1.73 each on average; O2's p orbital along the axis of Vzz holds 1.48 electrons, and the two across it 1.72 each on average. These counts move charge from anions to cations, so they compare only between sites with like neighbours, and to about 0.03 electron. In our tests such counts followed large changes of a gradient, but not always those of about 10%.", "At Ba1, Ba2 and Fe, a coarser mesh of k-points may change the gradient by up to a quarter, or by 0.04 × 10²¹ V/m² where it is small.", "The remaining notes are on the crystal's structure and ground state.", "Another structure of this formula, one built by analogy with a form of Ba₃Fe₂TiO₉, in space group P6_3mc, lies 20 meV per atom below the crystal.", "Against the structure on which the magnetic orders were first compared, the lowest one's relaxation shifts atoms by up to 0.09 Å.", "The electrons with a U may settle in several states, and this is the lowest that a search found in this cell.", "The ground state's Fermi level lies about 0.3 eV below a gap of about 1.9 eV, with 4 holes between them for every 30 atoms.", "The crystal comes out as a metal with its U, which suits insulators: a U favours moments, and an order of charges or orbitals that would open a gap can be missed."]}, "run_times": {"this_property": ["r²SCAN+U single point with electric field gradients, 2 runs (30 atoms, spin-polarised): 29 s (144 k-points) and 35 s (243 k-points) on 16 vCPUs (AMD EPYC).", "r²SCAN+U single point (30 atoms, 243 k-points, spin-polarised): 43 s on 16 vCPUs (AMD EPYC).", "Together these used 29 vCPU-minutes."]}}